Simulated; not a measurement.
{"formula": "AuRuTe4", "space_group": "P2/m", "property": "surface energy and work function", "of": {"face": "(0 0 1)", "termination": "half a plane of Au, with Te at 1.32 Å beneath it as cut"}, "method": {"name": "r²SCAN+rVV10 on a slab", "program": "dft", "known_error": "In our r²SCAN tests, work functions were 0.2 eV too low on average and up to 0.7 (37 faces of 16 crystals), and five elements' mean surface energies within 21% of measurement; compounds' are untested."}, "notes": ["The surface stress is rough: in our test on one face of a metal, it went from 0.8 to 1.9 N/m with the mesh and the thickness.", "The cut leaves half of one plane on each side, and a face that ends in a whole plane can have very different values.", "The cut breaks 14.0 Au–Te (2.70 to 3.23 Å) bonds per nm², for the two new faces together.", "The slab is bare and stoichiometric. A learned potential (PET-OMat) chose its cut and starting positions, from which r²SCAN+rVV10 relaxed it. A reconstruction may have been missed, and no other thickness was tried.", "The values leave out spin–orbit coupling."], "structure": {"cell": {"a": 5.333, "b": 4.032, "c": 7.322, "beta": 90.88}, "sites": [["Au", "1a", 0, 0, 0], ["Ru", "1f", 0, 0.5, 0.5], ["Te", "2m", 0.2866, 0, 0.6151], ["Te", "2n", 0.2295, 0.5, 0.181]], "relaxed_in": "r²SCAN+rVV10", "starting_structure": "a calculated one, made by putting other elements into a structure from the Materials Project or the Crystallography Open Database and relaxing it with the learned potential PET-OMat", "slab": {"atoms": 24, "thickness_A": 14.6, "surface_cell": {"a": 6.69, "b": 6.69, "gamma": 74.2}}}, "values": {"surface_energy_J_per_m2": 0.86, "work_function_eV": 5.08, "tensile_surface_stress_averaged_over_directions_N_per_m": 1.5, "outer_atoms_move_out_from_slab_middle_A": {"Au": -0.5}}, "ground_state": {"method": "r²SCAN+rVV10", "program": "dft", "energy_above_hull_meV_per_atom": 67, "magnetic_order": "none"}, "notes_on_the_results": {"notes": ["Another cut of this face gives 0.75 J/m², as the mean of its two sides."]}, "run_times": {"this_property": ["The learned potential PET-OMat, first guess at the structure, which DFT may not use (6 atoms): 9 s on 4 vCPUs (AMD EPYC).", "The learned potential PET-OMat, screening and relaxations of candidate slabs, 3 runs (at most 112 atoms): from 38 s (1 face) to 4.1 min (13 faces) on 16 vCPUs (AMD EPYC), summing to 5.9 min.", "r²SCAN+rVV10 relaxation in a fixed cell, 4 runs (cell with vacuum): from 16 s (12 atoms, 63 k-points, 6 steps) to 2.1 min (24 atoms, 36 k-points, 9 steps) on 16 vCPUs, summing to 5.2 min.", "r²SCAN+rVV10 single point, 8 runs: from 12 s (12 atoms, 154 k-points, cell with vacuum) to 61 s (24 atoms, 81 k-points, cell with vacuum) on 16 vCPUs, summing to 4.6 min.", "Together these used 4.2 vCPU-hours.", "These runs were for 4 cuts of its faces together."]}}